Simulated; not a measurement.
{"formula": "CaO", "space_group": "Fm-3m", "property": "the optical frequencies, with the atoms that move in each", "method": {"name": "lattice dynamics at Γ, starting from the crystal as relaxed in r²SCANh", "program": "our DFT code", "run_in": "r²SCANh", "as_run": ["Our DFT code calculated the vibrations at Γ by perturbation theory in r²SCANh, for the relaxed crystal."], "in_general": "The harmonic frequencies at the zone centre of the primitive cell are calculated in the ground state's own method and magnetic order, for a metal or an insulator. They leave out the longitudinal shift, anharmonicity and the rest of the zone, so they can't show that a crystal is stable. Against 15 or more crystals' measurements, r²SCAN's and HSE06's highest frequency was typically 2 or 3% off, more if soft. Our DFT code gives the force constants, or VASP the forces on displaced atoms, from which our own scripts take them. The scripts impose the crystal's symmetry and the acoustic sum rule, and find the modes."}, "notes": ["Our DFT code calculated the vibrations at Γ by perturbation theory in r²SCANh, for the relaxed crystal."], "structure": {"cell": {"a": 4.789}, "sites": [["Ca", "4a", 0, 0, 0], ["O", "4b", 0.5, 0.5, 0.5]], "relaxed_in": "r²SCANh", "starting_structure": "a measured one from the Crystallography Open Database"}, "values": {"lowest_optical_vibration_at_Γ_in_cm⁻¹": 289, "highest_vibration_at_Γ_without_the_longitudinal_shift_in_cm⁻¹": 289}, "notes_on_the_results": {"notes": ["Optical vibrations at Γ in cm⁻¹: 289 (×3). Its kinetic energy is 71% O and 29% Ca. In a polar crystal these are the transverse frequencies.", "Each element's frequency in cm⁻¹, if one of its atoms moved in every primitive cell, all in step, with the other atoms held, as a root mean square over sites and directions: Ca 154 and O 244. That leaves out the forces between an atom and its own copies, the nearest 3.4 Å away, so an atom that moved alone could be far faster. The root mean square of all the frequencies at Γ, with the three acoustic ones as zero, is 204 cm⁻¹."]}, "run_times": {"this_calculation": ["Our DFT code, r²SCANh DFPT Γ-point phonons with their ground state (2 atoms, 7×7×7 k-mesh): 12 s on 16 vCPUs (Intel Xeon)."]}}